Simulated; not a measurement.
{"material": "amorphous Al₀.₅B₀.₅O₀.₉₁N₀.₃₉ on 4H-SiC", "family": "amorphous insulators on GaN and silicon carbide", "design": {"channel": "4H-SiC", "host": "B", "guest": "Al", "share": 0.5, "nitrogen": 0.3}, "what": "one periodic stack of amorphous Al₀.₅B₀.₅O₀.₉₁N₀.₃₉ and 4H-SiC(0001), with two interfaces", "formula": "Al27B27C120H24N24O57Si120", "method": "Quenched from the melt with the learned potential PET-MAD, and partly relaxed in r²SCAN with the channel's inner planes held. The barriers use this stack's line-up, HSE06 edges for the channel, and dielectric-dependent PBE0 edges for the vibrating glass. The channel is two mirrored halves, whose backs are capped with hydrogen and face each other across a gap.", "check_against_measurements": {"summary": "Barriers for holes were compared with 18 photoemission values from three groups, mostly of simple oxides on GaN. A change of insulator within one group's values was 0.63 eV off, against 1.03 eV for predicting no change, but among the metal oxides alone it was hardly better than predicting no change. Barriers for electrons failed the same check (1.6 eV off, no better than no change), and oxynitrides, the interface's own dipole and the other properties are unchecked.", "properties": {"barrier for holes": {"bar": "missed, with an error in a change of 0.63 eV, where 0.5 was allowed and predicting no change gives 1.03", "least_change_taken_as_resolved": "0.65 eV"}}, "failed": {"barrier for electrons": "an error in a change of 1.63 eV, against a bar of 0.50 and 1.60 for predicting no change"}}, "known_limit": "Against 12 measured cases on GaN and SiC, ten of this method's conduction edges were within about 0.8 eV, as often high as low. MgO's was about 3 eV too low, and that of an oxide of Al and Ti 1.5 eV too high. So a change in the barrier for electrons between insulators was no better than predicting none.", "caveats": ["By our own rule, a cell is partly crystallised if its cations' strongest Bragg peak is over half a perfect crystal's. Glassy ones have 0.15 to 0.4 of it, and some lie between.", "The hybrid's gaps of these glasses can miss those of real films by about 2 eV either way. Silica's is 9.9 eV against a measured 8.9 (Afanas'ev and Stesmans, 2000), and MgO's barriers on GaN are 2.3 eV for holes and 0.1 for electrons, against a measured 1.2 and 2.8 (Supardan and colleagues, 2019)."], "against_photoemission": "This very pair wasn't compared. In the check's Al₂O₃ on 4H-SiC, the insulator's conduction edge over the channel's valence edge is 0.82 eV below one group's measured value, and the barrier for holes is 0.71 eV above one group's measured value. In the check's Al₂Hf₂O₇ on 4H-SiC, the insulator's conduction edge over the channel's valence edge is 0.24 eV below one group's measured value, and the barrier for holes is 1.01 eV above one group's measured value. Nitrogen moves the valence edge, and this design may miss by another amount.", "quench_ps": 13.8, "partly_crystallised": false, "strongest_bragg_peak_of_the_cations": 0.146, "barriers_ev": {"electrons": 2.25, "holes": 1.413}, "r2scan_gap_at_one_k_point_ev": 2.479, "largest_force_left_ev_angstrom": 0.112, "structure_from_learned_potential": {"lattice_angstrom": [[9.228, 5.328, 0.0], [-9.228, 5.328, 0.0], [0.0, 0.0, 45.235]], "sites_fractional": [["Si", 0.9983, 0.5014, 0.6041], ["Si", 0.1652, 0.8376, 0.6051], ["Si", 0.0042, 0.002, 0.6052], ["Si", 0.1589, 0.3244, 0.6069], ["Si", 0.3265, 0.6661, 0.6068], ["Si", 0.3358, 0.1646, 0.6062], ["Si", 0.4975, 0.4986, 0.6048], ["Si", 0.6629, 0.8372, 0.6062], ["Si", 0.4973, 0.9965, 0.6036], ["Si", 0.6619, 0.3399, 0.6046], ["Si", 0.8355, 0.6718, 0.606], ["Si", 0.8332, 0.1793, 0.6082], ["C", 0.1642, 0.6692, 0.5912], ["C", 0.3339, 0.0002, 0.5911], ["C", 0.17, 0.1659, 0.5916], ["C", 0.3286, 0.4983, 0.5938], ["C", 0.4958, 0.8308, 0.5911], ["C", 0.4964, 0.333, 0.5907], ["C", 0.6655, 0.6695, 0.5928], ["C", 0.8348, 0.0072, 0.5943], ["C", 0.6639, 0.1698, 0.5931], ["C", 0.8308, 0.5017, 0.5916], ["C", 0.9993, 0.836, 0.5909], ["C", 0.9986, 0.335, 0.5915], ["Si", 0.1665, 0.6672, 0.55], ["Si", 0.3331, 0.9998, 0.5497], ["Si", 0.1676, 0.1666, 0.5502], ["Si", 0.332, 0.4996, 0.5509], ["Si", 0.4987, 0.8322, 0.5498], ["Si", 0.499, 0.3328, 0.5496], ["Si", 0.6666, 0.6675, 0.5506], ["Si", 0.834, 0.002, 0.5511], ["Si", 0.6667, 0.1674, 0.5504], ["Si", 0.8329, 0.5005, 0.5499], ["Si", 0.9999, 0.8338, 0.5498], ["Si", 0.9997, 0.3331, 0.5502], ["C", 0.1667, 0.5, 0.5364], ["C", 0.3333, 0.8333, 0.5364], ["C", 0.1667, 1.0, 0.5364], ["C", 0.3333, 0.3333, 0.5364], ["C", 0.5, 0.6667, 0.5364], ["C", 0.5, 0.1667, 0.5364], ["C", 0.6667, 0.5, 0.5364], ["C", 0.8333, 0.8333, 0.5364], ["C", 0.6667, 1.0, 0.5364], ["C", 0.8333, 0.3333, 0.5364], ["C", 0.0, 0.6667, 0.5364], ["C", 0.0, 0.1667, 0.5364], ["Si", 0.1667, 0.5, 0.4945], ["Si", 0.3333, 0.8333, 0.4945], ["Si", 0.1667, 1.0, 0.4945], ["Si", 0.3333, 0.3333, 0.4945], ["Si", 0.5, 0.6667, 0.4945], ["Si", 0.5, 0.1667, 0.4945], ["Si", 0.6667, 0.5, 0.4945], ["Si", 0.8333, 0.8333, 0.4945], ["Si", 0.6667, 1.0, 0.4945], ["Si", 0.8333, 0.3333, 0.4945], ["Si", 0.0, 0.6667, 0.4945], ["Si", 0.0, 0.1667, 0.4945], ["C", 0.1667, 0.6667, 0.4806], ["C", 0.3333, 0.0, 0.4806], ["C", 0.1667, 0.1667, 0.4806], ["C", 0.3333, 0.5, 0.4806], ["C", 0.5, 0.8333, 0.4806], ["C", 0.5, 0.3333, 0.4806], ["C", 0.6667, 0.6667, 0.4806], ["C", 0.8333, 0.0, 0.4806], ["C", 0.6667, 0.1667, 0.4806], ["C", 0.8333, 0.5, 0.4806], ["C", 0.0, 0.8333, 0.4806], ["C", 0.0, 0.3333, 0.4806], ["Si", 0.1667, 0.6667, 0.4388], ["Si", 0.3333, 0.0, 0.4388], ["Si", 0.1667, 0.1667, 0.4388], ["Si", 0.3333, 0.5, 0.4388], ["Si", 0.5, 0.8333, 0.4388], ["Si", 0.5, 0.3333, 0.4388], ["Si", 0.6667, 0.6667, 0.4388], ["Si", 0.8333, 0.0, 0.4388], ["Si", 0.6667, 0.1667, 0.4388], ["Si", 0.8333, 0.5, 0.4388], ["Si", 0.0, 0.8333, 0.4388], ["Si", 0.0, 0.3333, 0.4388], ["C", 1.0, 0.5, 0.425], ["C", 0.1667, 0.8333, 0.425], ["C", 0.0, 0.0, 0.425], ["C", 0.1667, 0.3333, 0.425], ["C", 0.3333, 0.6667, 0.425], ["C", 0.3333, 0.1667, 0.425], ["C", 0.5, 0.5, 0.425], ["C", 0.6667, 0.8333, 0.425], ["C", 0.5, 1.0, 0.425], ["C", 0.6667, 0.3333, 0.425], ["C", 0.8333, 0.6667, 0.425], ["C", 0.8333, 0.1667, 0.425], ["Si", 1.0, 0.5, 0.3832], ["Si", 0.1667, 0.8333, 0.3832], ["Si", 0.0, 0.0, 0.3832], ["Si", 0.1667, 0.3333, 0.3832], ["Si", 0.3333, 0.6667, 0.3832], ["Si", 0.3333, 0.1667, 0.3832], ["Si", 0.5, 0.5, 0.3832], ["Si", 0.6667, 0.8333, 0.3832], ["Si", 0.5, 1.0, 0.3832], ["Si", 0.6667, 0.3333, 0.3832], ["Si", 0.8333, 0.6667, 0.3832], ["Si", 0.8333, 0.1667, 0.3832], ["C", 0.1667, 0.6667, 0.3692], ["C", 0.3333, 0.0, 0.3692], ["C", 0.1667, 0.1667, 0.3692], ["C", 0.3333, 0.5, 0.3692], ["C", 0.5, 0.8333, 0.3692], ["C", 0.5, 0.3333, 0.3692], ["C", 0.6667, 0.6667, 0.3692], ["C", 0.8333, 0.0, 0.3692], ["C", 0.6667, 0.1667, 0.3692], ["C", 0.8333, 0.5, 0.3692], ["C", 0.0, 0.8333, 0.3692], ["C", 0.0, 0.3333, 0.3692], ["H", 0.1667, 0.6667, 0.3456], ["H", 0.3333, 0.0, 0.3456], ["H", 0.1667, 0.1667, 0.3456], ["H", 0.3333, 0.5, 0.3456], ["H", 0.5, 0.8333, 0.3456], ["H", 0.5, 0.3333, 0.3456], ["H", 0.6667, 0.6667, 0.3456], ["H", 0.8333, 0.0, 0.3456], ["H", 0.6667, 0.1667, 0.3456], ["H", 0.8333, 0.5, 0.3456], ["H", 0.0, 0.8333, 0.3456], ["H", 0.0, 0.3333, 0.3456], ["Si", 0.9964, 0.4979, 0.0006], ["Si", 0.1653, 0.8349, 0.0013], ["Si", 0.0028, 0.0035, 0.0012], ["Si", 0.1662, 0.334, 0.0017], ["Si", 0.3298, 0.6667, 0.9988], ["Si", 0.3376, 0.1726, 0.001], ["Si", 0.5016, 0.5182, 0.9981], ["Si", 0.6701, 0.8383, 0.0006], ["Si", 0.4917, 0.0018, 0.9984], ["Si", 0.6664, 0.337, 0.9999], ["Si", 0.8349, 0.6708, 0.0009], ["Si", 0.8296, 0.1672, 0.0018], ["C", 0.1646, 0.6662, 0.0133], ["C", 0.3304, 0.002, 0.0152], ["C", 0.1686, 0.1705, 0.0146], ["C", 0.3309, 0.5026, 0.0136], ["C", 0.4978, 0.8349, 0.0121], ["C", 0.5027, 0.345, 0.0125], ["C", 0.6689, 0.6715, 0.0146], ["C", 0.8352, 0.0045, 0.0146], ["C", 0.6623, 0.1667, 0.0137], ["C", 0.8341, 0.5025, 0.014], ["C", 0.001, 0.8366, 0.0149], ["C", 0.9987, 0.3336, 0.0145], ["Si", 0.1666, 0.6665, 0.0556], ["Si", 0.333, 0.0003, 0.0561], ["Si", 0.1671, 0.1672, 0.0561], ["Si", 0.3336, 0.5007, 0.0556], ["Si", 0.4992, 0.8336, 0.0548], ["Si", 0.5009, 0.3363, 0.055], ["Si", 0.6667, 0.6668, 0.0558], ["Si", 0.8334, 0.0005, 0.0561], ["Si", 0.6651, 0.166, 0.0555], ["Si", 0.8335, 0.5004, 0.0558], ["Si", 0.0004, 0.8341, 0.0562], ["Si", 0.9997, 0.3333, 0.0563], ["C", 0.1667, 0.5, 0.0695], ["C", 0.3333, 0.8333, 0.0695], ["C", 0.1667, 1.0, 0.0695], ["C", 0.3333, 0.3333, 0.0695], ["C", 0.5, 0.6667, 0.0695], ["C", 0.5, 0.1667, 0.0695], ["C", 0.6667, 0.5, 0.0695], ["C", 0.8333, 0.8333, 0.0695], ["C", 0.6667, 1.0, 0.0695], ["C", 0.8333, 0.3333, 0.0695], ["C", 0.0, 0.6667, 0.0695], ["C", 0.0, 0.1667, 0.0695], ["Si", 0.1667, 0.5, 0.1113], ["Si", 0.3333, 0.8333, 0.1113], ["Si", 0.1667, 1.0, 0.1113], ["Si", 0.3333, 0.3333, 0.1113], ["Si", 0.5, 0.6667, 0.1113], ["Si", 0.5, 0.1667, 0.1113], ["Si", 0.6667, 0.5, 0.1113], ["Si", 0.8333, 0.8333, 0.1113], ["Si", 0.6667, 1.0, 0.1113], ["Si", 0.8333, 0.3333, 0.1113], ["Si", 0.0, 0.6667, 0.1113], ["Si", 0.0, 0.1667, 0.1113], ["C", 0.1667, 0.6667, 0.1253], ["C", 0.3333, 0.0, 0.1253], ["C", 0.1667, 0.1667, 0.1253], ["C", 0.3333, 0.5, 0.1253], ["C", 0.5, 0.8333, 0.1253], ["C", 0.5, 0.3333, 0.1253], ["C", 0.6667, 0.6667, 0.1253], ["C", 0.8333, 0.0, 0.1253], ["C", 0.6667, 0.1667, 0.1253], ["C", 0.8333, 0.5, 0.1253], ["C", 0.0, 0.8333, 0.1253], ["C", 0.0, 0.3333, 0.1253], ["Si", 0.1667, 0.6667, 0.167], ["Si", 0.3333, 0.0, 0.167], ["Si", 0.1667, 0.1667, 0.167], ["Si", 0.3333, 0.5, 0.167], ["Si", 0.5, 0.8333, 0.167], ["Si", 0.5, 0.3333, 0.167], ["Si", 0.6667, 0.6667, 0.167], ["Si", 0.8333, 0.0, 0.167], ["Si", 0.6667, 0.1667, 0.167], ["Si", 0.8333, 0.5, 0.167], ["Si", 0.0, 0.8333, 0.167], ["Si", 0.0, 0.3333, 0.167], ["C", 1.0, 0.5, 0.1808], ["C", 0.1667, 0.8333, 0.1808], ["C", 0.0, 0.0, 0.1808], ["C", 0.1667, 0.3333, 0.1808], ["C", 0.3333, 0.6667, 0.1808], ["C", 0.3333, 0.1667, 0.1808], ["C", 0.5, 0.5, 0.1808], ["C", 0.6667, 0.8333, 0.1808], ["C", 0.5, 1.0, 0.1808], ["C", 0.6667, 0.3333, 0.1808], ["C", 0.8333, 0.6667, 0.1808], ["C", 0.8333, 0.1667, 0.1808], ["Si", 1.0, 0.5, 0.2226], ["Si", 0.1667, 0.8333, 0.2226], ["Si", 0.0, 0.0, 0.2226], ["Si", 0.1667, 0.3333, 0.2226], ["Si", 0.3333, 0.6667, 0.2226], ["Si", 0.3333, 0.1667, 0.2226], ["Si", 0.5, 0.5, 0.2226], ["Si", 0.6667, 0.8333, 0.2226], ["Si", 0.5, 1.0, 0.2226], ["Si", 0.6667, 0.3333, 0.2226], ["Si", 0.8333, 0.6667, 0.2226], ["Si", 0.8333, 0.1667, 0.2226], ["C", 0.1667, 0.6667, 0.2366], ["C", 0.3333, 0.0, 0.2366], ["C", 0.1667, 0.1667, 0.2366], ["C", 0.3333, 0.5, 0.2366], ["C", 0.5, 0.8333, 0.2366], ["C", 0.5, 0.3333, 0.2366], ["C", 0.6667, 0.6667, 0.2366], ["C", 0.8333, 0.0, 0.2366], ["C", 0.6667, 0.1667, 0.2366], ["C", 0.8333, 0.5, 0.2366], ["C", 0.0, 0.8333, 0.2366], ["C", 0.0, 0.3333, 0.2366], ["H", 0.1667, 0.6667, 0.2602], ["H", 0.3333, 0.0, 0.2602], ["H", 0.1667, 0.1667, 0.2602], ["H", 0.3333, 0.5, 0.2602], ["H", 0.5, 0.8333, 0.2602], ["H", 0.5, 0.3333, 0.2602], ["H", 0.6667, 0.6667, 0.2602], ["H", 0.8333, 0.0, 0.2602], ["H", 0.6667, 0.1667, 0.2602], ["H", 0.8333, 0.5, 0.2602], ["H", 0.0, 0.8333, 0.2602], ["H", 0.0, 0.3333, 0.2602], ["Al", 0.8458, 0.0141, 0.9479], ["B", 0.5525, 0.4021, 0.6562], ["O", 0.0182, 0.2009, 0.8708], ["O", 0.8109, 0.1553, 0.8039], ["B", 0.7498, 0.5222, 0.7527], ["B", 0.3787, 0.0739, 0.9498], ["Al", 0.4929, 0.7632, 0.7824], ["Al", 0.8086, 0.4295, 0.8821], ["O", 0.6961, 0.7008, 0.827], ["Al", 0.3394, 0.9975, 0.6602], ["Al", 0.947, 0.525, 0.7117], ["O", 0.3689, 0.3412, 0.8942], ["B", 0.9082, 0.7448, 0.8909], ["Al", 0.1448, 0.667, 0.6551], ["B", 0.7074, 0.0138, 0.8094], ["O", 0.3421, 0.4748, 0.7286], ["O", 0.509, 0.0758, 0.8779], ["O", 0.0268, 0.0029, 0.6424], ["O", 0.5272, 0.3857, 0.6855], ["O", 0.3073, 0.0114, 0.9237], ["N", 0.1292, 0.1015, 0.762], ["B", 0.0611, 0.1359, 0.6575], ["B", 0.2898, 0.4486, 0.8362], ["Al", 0.7624, 0.3263, 0.6704], ["Al", 0.5491, 0.0477, 0.7099], ["O", 0.4913, 0.9794, 0.6416], ["O", 0.4737, 0.7827, 0.8661], ["O", 0.5019, 0.4754, 0.6405], ["Al", 0.3135, 0.9608, 0.8854], ["O", 0.328, 0.695, 0.7647], ["B", 0.7265, 0.713, 0.8553], ["N", 0.6232, 0.3476, 0.8654], ["B", 0.2807, 0.0694, 0.8405], ["N", 0.3158, 0.1559, 0.8143], ["O", 0.6898, 0.6952, 0.9219], ["N", 0.1681, 0.8453, 0.6434], ["O", 0.8482, 0.6859, 0.9652], ["O", 0.0864, 0.657, 0.808], ["Al", 0.4986, 0.419, 0.8661], ["N", 0.3063, 0.793, 0.9016], ["B", 0.2635, 0.2038, 0.8891], ["O", 0.047, 0.678, 0.6866], ["O", 0.6376, 0.9796, 0.8362], ["O", 0.9372, 0.4276, 0.8577], ["O", 0.5999, 0.0695, 0.7465], ["Al", 0.9887, 0.2811, 0.6696], ["Al", 0.3088, 0.835, 0.9408], ["O", 0.868, 0.6046, 0.8909], ["O", 0.3547, 0.1522, 0.6421], ["B", 0.5644, 0.9135, 0.6563], ["O", 0.7727, 0.4788, 0.6935], ["Al", 0.9786, 0.5895, 0.7741], ["N", 0.0033, 0.1341, 0.6858], ["B", 0.6488, 0.7098, 0.9504], ["O", 0.3036, 0.6678, 0.6428], ["Al", 0.2546, 0.8212, 0.8087], ["O", 0.8318, 0.1665, 0.9641], ["O", 0.8294, 0.8221, 0.6872], ["B", 0.5071, 0.8557, 0.8407], ["O", 0.9216, 0.4058, 0.7944], ["O", 0.1402, 0.1578, 0.9096], ["O", 0.5172, 0.6265, 0.6941], ["O", 0.9322, 0.3748, 0.6921], ["N", 0.3913, 0.4099, 0.8335], ["B", 0.4017, 0.7457, 0.8934], ["O", 0.6721, 0.9049, 0.7894], ["O", 0.0066, 0.8402, 0.9103], ["O", 0.8831, 0.9503, 0.7432], ["N", 0.3098, 0.6533, 0.9591], ["Al", 0.9539, 0.9788, 0.708], ["O", 0.5676, 0.652, 0.7738], ["N", 0.454, 0.6657, 0.9129], ["O", 0.0847, 0.9226, 0.7012], ["Al", 0.6538, 0.7833, 0.6796], ["B", 0.3496, 0.301, 0.8101], ["N", 0.6242, 0.4793, 0.7359], ["B", 0.9755, 0.9839, 0.7662], ["O", 0.6845, 0.3359, 0.9646], ["Al", 0.292, 0.0784, 0.7765], ["O", 0.6524, 0.3621, 0.642], ["Al", 0.9994, 0.832, 0.9479], ["N", 0.1831, 0.4729, 0.8408], ["Al", 0.0626, 0.3806, 0.8746], ["Al", 0.1475, 0.4773, 0.9451], ["O", 0.8522, 0.6867, 0.6412], ["Al", 0.7531, 0.7524, 0.7903], ["B", 0.3961, 0.5878, 0.7097], ["O", 0.4133, 0.7976, 0.8158], ["B", 0.0021, 0.1305, 0.8959], ["B", 0.5723, 0.1634, 0.7618], ["N", 0.3254, 0.678, 0.7109], ["O", 0.81, 0.3186, 0.9094], ["O", 0.4528, 0.1729, 0.7567], ["O", 0.2454, 0.9013, 0.7768], ["N", 0.6404, 0.8522, 0.6429], ["N", 0.6976, 0.848, 0.9631], ["N", 0.0103, 0.0084, 0.9626], ["Al", 0.9811, 0.8166, 0.6659], ["O", 0.5987, 0.6148, 0.8743], ["O", 0.1491, 0.8168, 0.9642], ["B", 0.2142, 0.2394, 0.7676], ["O", 0.8807, 0.0554, 0.9115], ["B", 0.4232, 0.6316, 0.9444], ["O", 0.6718, 0.2541, 0.7831], ["O", 0.8273, 0.2191, 0.6444], ["N", 0.2622, 0.0986, 0.8702], ["O", 0.8468, 0.4754, 0.7458], ["B", 0.7983, 0.2676, 0.7929], ["Al", 0.4705, 0.4851, 0.7535], ["N", 0.4521, 0.9987, 0.9617], ["N", 0.5108, 0.584, 0.9618], ["B", 0.6392, 0.4461, 0.7056], ["B", 0.5636, 0.2073, 0.8713], ["O", 0.9311, 0.9042, 0.7911], ["N", 0.3356, 0.1688, 0.9635], ["O", 0.9907, 0.4664, 0.9634], ["O", 0.0018, 0.5062, 0.6402], ["N", 0.1195, 0.277, 0.6428], ["N", 0.3326, 0.3502, 0.7802], ["O", 0.6145, 0.1871, 0.6867], ["O", 0.8522, 0.798, 0.8693], ["O", 0.8122, 0.6209, 0.7763], ["B", 0.2501, 0.6694, 0.7396], ["Al", 0.8155, 0.3175, 0.9461], ["B", 0.5801, 0.6599, 0.9028], ["B", 0.4018, 0.8175, 0.6976], ["N", 0.5566, 0.8947, 0.6887], ["Al", 0.037, 0.4915, 0.8253], ["Al", 0.1786, 0.172, 0.9483], ["O", 0.1662, 0.3296, 0.9638], ["O", 0.1225, 0.4406, 0.9093], ["Al", 0.1585, 0.8186, 0.7141], ["N", 0.1063, 0.6551, 0.7401], ["N", 0.3451, 0.9196, 0.6984], ["O", 0.2736, 0.9303, 0.8402]]}, "structure_after_r2scan": {"lattice_angstrom": [[9.228, 5.328, 0.0], [-9.228, 5.328, 0.0], [0.0, 0.0, 45.235]], "sites_fractional": [["Si", 0.9967, 0.4981, 0.6037], ["Si", 0.1654, 0.8353, 0.6051], ["Si", 0.0054, 0.0018, 0.6043], ["Si", 0.1611, 0.3238, 0.6063], ["Si", 0.3279, 0.6636, 0.6064], ["Si", 0.3366, 0.1626, 0.6063], ["Si", 0.4997, 0.4976, 0.6049], ["Si", 0.6633, 0.8348, 0.6058], ["Si", 0.4982, 0.9947, 0.6035], ["Si", 0.6639, 0.3392, 0.6042], ["Si", 0.8361, 0.6702, 0.6056], ["Si", 0.8352, 0.176, 0.6078], ["C", 0.1641, 0.6668, 0.5912], ["C", 0.3343, 0.998, 0.5911], ["C", 0.1716, 0.1651, 0.5912], ["C", 0.3308, 0.497, 0.5935], ["C", 0.4965, 0.8296, 0.5908], ["C", 0.4971, 0.3313, 0.5909], ["C", 0.6664, 0.6679, 0.5926], ["C", 0.8356, 0.005, 0.5939], ["C", 0.6651, 0.1683, 0.5933], ["C", 0.8315, 0.5009, 0.591], ["C", 0.0001, 0.8349, 0.5907], ["C", 0.9996, 0.3334, 0.5912], ["Si", 0.1664, 0.6669, 0.55], ["Si", 0.3331, 0.9994, 0.5498], ["Si", 0.1682, 0.1665, 0.5501], ["Si", 0.3325, 0.4994, 0.5509], ["Si", 0.4986, 0.8318, 0.5498], ["Si", 0.4989, 0.3324, 0.5497], ["Si", 0.6667, 0.6671, 0.5505], ["Si", 0.8341, 0.0016, 0.5509], ["Si", 0.6668, 0.1672, 0.5504], ["Si", 0.8329, 0.5004, 0.5498], ["Si", 0.0001, 0.8335, 0.5497], ["Si", 0.9999, 0.3329, 0.5501], ["C", 0.1667, 0.5, 0.5364], ["C", 0.3333, 0.8333, 0.5364], ["C", 0.1667, 1.0, 0.5364], ["C", 0.3333, 0.3333, 0.5364], ["C", 0.5, 0.6667, 0.5364], ["C", 0.5, 0.1667, 0.5364], ["C", 0.6667, 0.5, 0.5364], ["C", 0.8333, 0.8333, 0.5364], ["C", 0.6667, 1.0, 0.5364], ["C", 0.8333, 0.3333, 0.5364], ["C", 0.0, 0.6667, 0.5364], ["C", 0.0, 0.1667, 0.5364], ["Si", 0.1667, 0.5, 0.4945], ["Si", 0.3333, 0.8333, 0.4945], ["Si", 0.1667, 1.0, 0.4945], ["Si", 0.3333, 0.3333, 0.4945], ["Si", 0.5, 0.6667, 0.4945], ["Si", 0.5, 0.1667, 0.4945], ["Si", 0.6667, 0.5, 0.4945], ["Si", 0.8333, 0.8333, 0.4945], ["Si", 0.6667, 1.0, 0.4945], ["Si", 0.8333, 0.3333, 0.4945], ["Si", 0.0, 0.6667, 0.4945], ["Si", 0.0, 0.1667, 0.4945], ["C", 0.1667, 0.6667, 0.4806], ["C", 0.3333, 0.0, 0.4806], ["C", 0.1667, 0.1667, 0.4806], ["C", 0.3333, 0.5, 0.4806], ["C", 0.5, 0.8333, 0.4806], ["C", 0.5, 0.3333, 0.4806], ["C", 0.6667, 0.6667, 0.4806], ["C", 0.8333, 0.0, 0.4806], ["C", 0.6667, 0.1667, 0.4806], ["C", 0.8333, 0.5, 0.4806], ["C", 0.0, 0.8333, 0.4806], ["C", 0.0, 0.3333, 0.4806], ["Si", 0.1667, 0.6667, 0.4388], ["Si", 0.3333, 0.0, 0.4388], ["Si", 0.1667, 0.1667, 0.4388], ["Si", 0.3333, 0.5, 0.4388], ["Si", 0.5, 0.8333, 0.4388], ["Si", 0.5, 0.3333, 0.4388], ["Si", 0.6667, 0.6667, 0.4388], ["Si", 0.8333, 0.0, 0.4388], ["Si", 0.6667, 0.1667, 0.4388], ["Si", 0.8333, 0.5, 0.4388], ["Si", 0.0, 0.8333, 0.4388], ["Si", 0.0, 0.3333, 0.4388], ["C", 1.0, 0.5, 0.425], ["C", 0.1667, 0.8333, 0.425], ["C", 0.0, 0.0, 0.425], ["C", 0.1667, 0.3333, 0.425], ["C", 0.3333, 0.6667, 0.425], ["C", 0.3333, 0.1667, 0.425], ["C", 0.5, 0.5, 0.425], ["C", 0.6667, 0.8333, 0.425], ["C", 0.5, 1.0, 0.425], ["C", 0.6667, 0.3333, 0.425], ["C", 0.8333, 0.6667, 0.425], ["C", 0.8333, 0.1667, 0.425], ["Si", 1.0, 0.5, 0.3832], ["Si", 0.1667, 0.8333, 0.3832], ["Si", 0.0, 0.0, 0.3832], ["Si", 0.1667, 0.3333, 0.3832], ["Si", 0.3333, 0.6667, 0.3832], ["Si", 0.3333, 0.1667, 0.3832], ["Si", 0.5, 0.5, 0.3832], ["Si", 0.6667, 0.8333, 0.3832], ["Si", 0.5, 1.0, 0.3832], ["Si", 0.6667, 0.3333, 0.3832], ["Si", 0.8333, 0.6667, 0.3832], ["Si", 0.8333, 0.1667, 0.3832], ["C", 0.1667, 0.6667, 0.3692], ["C", 0.3333, 0.0, 0.3692], ["C", 0.1667, 0.1667, 0.3692], ["C", 0.3333, 0.5, 0.3692], ["C", 0.5, 0.8333, 0.3692], ["C", 0.5, 0.3333, 0.3692], ["C", 0.6667, 0.6667, 0.3692], ["C", 0.8333, 0.0, 0.3692], ["C", 0.6667, 0.1667, 0.3692], ["C", 0.8333, 0.5, 0.3692], ["C", 0.0, 0.8333, 0.3692], ["C", 0.0, 0.3333, 0.3692], ["H", 0.1667, 0.6667, 0.3456], ["H", 0.3333, 0.0, 0.3456], ["H", 0.1667, 0.1667, 0.3456], ["H", 0.3333, 0.5, 0.3456], ["H", 0.5, 0.8333, 0.3456], ["H", 0.5, 0.3333, 0.3456], ["H", 0.6667, 0.6667, 0.3456], ["H", 0.8333, 0.0, 0.3456], ["H", 0.6667, 0.1667, 0.3456], ["H", 0.8333, 0.5, 0.3456], ["H", 0.0, 0.8333, 0.3456], ["H", 0.0, 0.3333, 0.3456], ["Si", 0.9973, 0.495, 0.0006], ["Si", 0.1655, 0.831, 0.0015], ["Si", 0.0028, 0.9997, 0.0012], ["Si", 0.1668, 0.3304, 0.0017], ["Si", 0.3304, 0.6624, 0.9992], ["Si", 0.3383, 0.1685, 0.0008], ["Si", 0.502, 0.5127, 0.999], ["Si", 0.6694, 0.8338, 0.0002], ["Si", 0.4926, 0.9982, 0.9988], ["Si", 0.6672, 0.3337, 0.9999], ["Si", 0.8347, 0.6671, 0.0013], ["Si", 0.8301, 0.1641, 0.0017], ["C", 0.1652, 0.6632, 0.0135], ["C", 0.3308, 0.9988, 0.0152], ["C", 0.169, 0.1671, 0.0145], ["C", 0.3309, 0.4986, 0.0141], ["C", 0.4984, 0.8316, 0.0123], ["C", 0.503, 0.3405, 0.0127], ["C", 0.6695, 0.6685, 0.015], ["C", 0.835, 0.0011, 0.0144], ["C", 0.6633, 0.164, 0.0139], ["C", 0.8345, 0.4996, 0.014], ["C", 0.0013, 0.8334, 0.015], ["C", 0.9993, 0.3307, 0.0144], ["Si", 0.1665, 0.6659, 0.0556], ["Si", 0.3328, 0.9997, 0.056], ["Si", 0.1672, 0.1666, 0.056], ["Si", 0.3333, 0.4999, 0.0557], ["Si", 0.4994, 0.8329, 0.0549], ["Si", 0.501, 0.3354, 0.055], ["Si", 0.6669, 0.6665, 0.0559], ["Si", 0.8334, 1.0, 0.056], ["Si", 0.6653, 0.1655, 0.0555], ["Si", 0.8335, 0.4999, 0.0557], ["Si", 0.0004, 0.8337, 0.0562], ["Si", 0.9998, 0.3328, 0.0561], ["C", 0.1667, 0.5, 0.0695], ["C", 0.3333, 0.8333, 0.0695], ["C", 0.1667, 1.0, 0.0695], ["C", 0.3333, 0.3333, 0.0695], ["C", 0.5, 0.6667, 0.0695], ["C", 0.5, 0.1667, 0.0695], ["C", 0.6667, 0.5, 0.0695], ["C", 0.8333, 0.8333, 0.0695], ["C", 0.6667, 1.0, 0.0695], ["C", 0.8333, 0.3333, 0.0695], ["C", 0.0, 0.6667, 0.0695], ["C", 0.0, 0.1667, 0.0695], ["Si", 0.1667, 0.5, 0.1113], ["Si", 0.3333, 0.8333, 0.1113], ["Si", 0.1667, 1.0, 0.1113], ["Si", 0.3333, 0.3333, 0.1113], ["Si", 0.5, 0.6667, 0.1113], ["Si", 0.5, 0.1667, 0.1113], ["Si", 0.6667, 0.5, 0.1113], ["Si", 0.8333, 0.8333, 0.1113], ["Si", 0.6667, 1.0, 0.1113], ["Si", 0.8333, 0.3333, 0.1113], ["Si", 0.0, 0.6667, 0.1113], ["Si", 0.0, 0.1667, 0.1113], ["C", 0.1667, 0.6667, 0.1253], ["C", 0.3333, 0.0, 0.1253], ["C", 0.1667, 0.1667, 0.1253], ["C", 0.3333, 0.5, 0.1253], ["C", 0.5, 0.8333, 0.1253], ["C", 0.5, 0.3333, 0.1253], ["C", 0.6667, 0.6667, 0.1253], ["C", 0.8333, 0.0, 0.1253], ["C", 0.6667, 0.1667, 0.1253], ["C", 0.8333, 0.5, 0.1253], ["C", 0.0, 0.8333, 0.1253], ["C", 0.0, 0.3333, 0.1253], ["Si", 0.1667, 0.6667, 0.167], ["Si", 0.3333, 0.0, 0.167], ["Si", 0.1667, 0.1667, 0.167], ["Si", 0.3333, 0.5, 0.167], ["Si", 0.5, 0.8333, 0.167], ["Si", 0.5, 0.3333, 0.167], ["Si", 0.6667, 0.6667, 0.167], ["Si", 0.8333, 0.0, 0.167], ["Si", 0.6667, 0.1667, 0.167], ["Si", 0.8333, 0.5, 0.167], ["Si", 0.0, 0.8333, 0.167], ["Si", 0.0, 0.3333, 0.167], ["C", 1.0, 0.5, 0.1808], ["C", 0.1667, 0.8333, 0.1808], ["C", 0.0, 0.0, 0.1808], ["C", 0.1667, 0.3333, 0.1808], ["C", 0.3333, 0.6667, 0.1808], ["C", 0.3333, 0.1667, 0.1808], ["C", 0.5, 0.5, 0.1808], ["C", 0.6667, 0.8333, 0.1808], ["C", 0.5, 1.0, 0.1808], ["C", 0.6667, 0.3333, 0.1808], ["C", 0.8333, 0.6667, 0.1808], ["C", 0.8333, 0.1667, 0.1808], ["Si", 1.0, 0.5, 0.2226], ["Si", 0.1667, 0.8333, 0.2226], ["Si", 0.0, 0.0, 0.2226], ["Si", 0.1667, 0.3333, 0.2226], ["Si", 0.3333, 0.6667, 0.2226], ["Si", 0.3333, 0.1667, 0.2226], ["Si", 0.5, 0.5, 0.2226], ["Si", 0.6667, 0.8333, 0.2226], ["Si", 0.5, 1.0, 0.2226], ["Si", 0.6667, 0.3333, 0.2226], ["Si", 0.8333, 0.6667, 0.2226], ["Si", 0.8333, 0.1667, 0.2226], ["C", 0.1667, 0.6667, 0.2366], ["C", 0.3333, 0.0, 0.2366], ["C", 0.1667, 0.1667, 0.2366], ["C", 0.3333, 0.5, 0.2366], ["C", 0.5, 0.8333, 0.2366], ["C", 0.5, 0.3333, 0.2366], ["C", 0.6667, 0.6667, 0.2366], ["C", 0.8333, 0.0, 0.2366], ["C", 0.6667, 0.1667, 0.2366], ["C", 0.8333, 0.5, 0.2366], ["C", 0.0, 0.8333, 0.2366], ["C", 0.0, 0.3333, 0.2366], ["H", 0.1667, 0.6667, 0.2602], ["H", 0.3333, 0.0, 0.2602], ["H", 0.1667, 0.1667, 0.2602], ["H", 0.3333, 0.5, 0.2602], ["H", 0.5, 0.8333, 0.2602], ["H", 0.5, 0.3333, 0.2602], ["H", 0.6667, 0.6667, 0.2602], ["H", 0.8333, 0.0, 0.2602], ["H", 0.6667, 0.1667, 0.2602], ["H", 0.8333, 0.5, 0.2602], ["H", 0.0, 0.8333, 0.2602], ["H", 0.0, 0.3333, 0.2602], ["Al", 0.8445, 0.0077, 0.9478], ["B", 0.5652, 0.4089, 0.6562], ["O", 0.0246, 0.1837, 0.8703], ["O", 0.8181, 0.1369, 0.8035], ["B", 0.7579, 0.4918, 0.7536], ["B", 0.3788, 0.0658, 0.9498], ["Al", 0.4916, 0.7335, 0.7849], ["Al", 0.8188, 0.4214, 0.8808], ["O", 0.7032, 0.6752, 0.8287], ["Al", 0.3402, 0.9918, 0.6605], ["Al", 0.9612, 0.5127, 0.7122], ["O", 0.3735, 0.3225, 0.8942], ["B", 0.9117, 0.7369, 0.89], ["Al", 0.1449, 0.659, 0.6537], ["B", 0.7051, 0.9965, 0.8076], ["O", 0.359, 0.4722, 0.7296], ["O", 0.5171, 0.0636, 0.8805], ["O", 0.0335, 0.0032, 0.6414], ["O", 0.5442, 0.3931, 0.6855], ["O", 0.3085, 0.9997, 0.9239], ["N", 0.1403, 0.0662, 0.7636], ["B", 0.0783, 0.1386, 0.6572], ["B", 0.2983, 0.431, 0.8362], ["Al", 0.7751, 0.329, 0.6692], ["Al", 0.5623, 0.0558, 0.7081], ["O", 0.4885, 0.9724, 0.6413], ["O", 0.4929, 0.7818, 0.8696], ["O", 0.5086, 0.4775, 0.6407], ["Al", 0.3202, 0.9464, 0.8859], ["O", 0.3205, 0.6537, 0.7692], ["B", 0.7255, 0.6968, 0.8572], ["N", 0.6303, 0.3335, 0.8656], ["B", 0.2901, 0.0511, 0.8416], ["N", 0.3287, 0.1363, 0.8153], ["O", 0.6888, 0.6771, 0.9226], ["N", 0.166, 0.8389, 0.6436], ["O", 0.8468, 0.6817, 0.9655], ["O", 0.0933, 0.6404, 0.8095], ["Al", 0.5037, 0.4015, 0.8663], ["N", 0.3088, 0.7792, 0.9025], ["B", 0.2663, 0.1855, 0.8893], ["O", 0.0765, 0.6573, 0.6882], ["O", 0.6489, 0.9599, 0.836], ["O", 0.9429, 0.4061, 0.8574], ["O", 0.6397, 0.0929, 0.7425], ["Al", 0.9946, 0.2706, 0.6698], ["Al", 0.3095, 0.8272, 0.9411], ["O", 0.8817, 0.6013, 0.8847], ["O", 0.354, 0.1459, 0.6421], ["B", 0.5652, 0.9098, 0.6559], ["O", 0.7898, 0.4801, 0.6937], ["Al", 0.9893, 0.5687, 0.7751], ["N", 0.029, 0.1356, 0.6862], ["B", 0.6527, 0.6993, 0.9511], ["O", 0.3038, 0.662, 0.6421], ["Al", 0.2673, 0.798, 0.8119], ["O", 0.8314, 0.1611, 0.964], ["O", 0.8381, 0.8323, 0.6851], ["B", 0.5199, 0.8394, 0.8425], ["O", 0.9373, 0.3876, 0.7942], ["O", 0.1429, 0.142, 0.9096], ["O", 0.5371, 0.6335, 0.6968], ["O", 0.9356, 0.3605, 0.692], ["N", 0.3987, 0.391, 0.833], ["B", 0.4073, 0.7347, 0.895], ["O", 0.6535, 0.8979, 0.7859], ["O", 0.0064, 0.8226, 0.9109], ["O", 0.8983, 0.9504, 0.7428], ["N", 0.31, 0.6446, 0.9597], ["Al", 0.9665, 0.9754, 0.7079], ["O", 0.5754, 0.6286, 0.7764], ["N", 0.4542, 0.6505, 0.9142], ["O", 0.0828, 0.9007, 0.6997], ["Al", 0.6606, 0.7879, 0.6796], ["B", 0.3568, 0.2785, 0.8104], ["N", 0.6357, 0.4613, 0.7367], ["B", 0.9809, 0.9583, 0.766], ["O", 0.6851, 0.3311, 0.9647], ["Al", 0.311, 0.0556, 0.7781], ["O", 0.6613, 0.367, 0.6414], ["Al", 0.9993, 0.826, 0.9482], ["N", 0.1936, 0.4576, 0.8417], ["Al", 0.0692, 0.3628, 0.8746], ["Al", 0.1478, 0.4706, 0.9449], ["O", 0.8552, 0.686, 0.6409], ["Al", 0.758, 0.7068, 0.7919], ["B", 0.4178, 0.5944, 0.713], ["O", 0.4191, 0.7664, 0.8195], ["B", 0.0056, 0.1155, 0.8959], ["B", 0.5931, 0.1606, 0.761], ["N", 0.352, 0.6889, 0.7161], ["O", 0.8143, 0.3166, 0.9099], ["O", 0.4649, 0.1554, 0.7567], ["O", 0.2839, 0.8865, 0.7799], ["N", 0.6402, 0.8479, 0.6425], ["N", 0.6977, 0.8399, 0.9627], ["N", 0.0101, 0.0027, 0.9626], ["Al", 0.9851, 0.827, 0.6631], ["O", 0.5964, 0.5969, 0.8754], ["O", 0.1482, 0.8104, 0.9644], ["B", 0.2213, 0.2067, 0.768], ["O", 0.8836, 0.046, 0.9115], ["B", 0.4239, 0.6213, 0.9455], ["O", 0.6829, 0.2424, 0.7845], ["O", 0.8342, 0.2121, 0.6441], ["N", 0.2634, 0.0792, 0.8706], ["O", 0.8594, 0.4531, 0.7457], ["B", 0.8098, 0.2513, 0.7932], ["Al", 0.4787, 0.4652, 0.7542], ["N", 0.4522, 0.9915, 0.9621], ["N", 0.5129, 0.5774, 0.963], ["B", 0.6548, 0.4432, 0.7058], ["B", 0.5726, 0.1944, 0.8731], ["O", 0.9246, 0.8667, 0.7891], ["N", 0.3354, 0.1615, 0.9632], ["O", 0.9918, 0.4625, 0.9633], ["O", 0.9947, 0.5006, 0.6398], ["N", 0.1259, 0.2764, 0.6423], ["N", 0.3385, 0.322, 0.7797], ["O", 0.6198, 0.1886, 0.6834], ["O", 0.8453, 0.7934, 0.8718], ["O", 0.8151, 0.5814, 0.7789], ["B", 0.2605, 0.6617, 0.7433], ["Al", 0.8165, 0.3131, 0.9465], ["B", 0.5784, 0.6417, 0.9039], ["B", 0.4143, 0.8208, 0.7001], ["N", 0.5642, 0.8963, 0.6882], ["Al", 0.047, 0.4738, 0.8256], ["Al", 0.1789, 0.1664, 0.9484], ["O", 0.1672, 0.324, 0.9639], ["O", 0.124, 0.4235, 0.9095], ["Al", 0.166, 0.8053, 0.7135], ["N", 0.1175, 0.6516, 0.7423], ["N", 0.3539, 0.9198, 0.6992], ["O", 0.2862, 0.9124, 0.8425]]}, "definitions": "The barrier for holes is the channel's valence edge less the insulator's, and that for electrons is the insulator's conduction edge less the channel's. By our own rule, the glass's valence edge passes over one filled level for every 20 anions, which in oxides usually puts it 0.2 to 0.7 eV under the highest, and with nitrogen can put it further. Its conduction edge passes over up to as many empty levels that are spread over fewer than ten atoms.", "run_times": ["r²SCAN and HSE06 on the channel's crystal (8 atoms): 8 s on 16 vCPUs (Intel Xeon).", "melt, quench and vibrations of the glass with PET-MAD, 6 runs (134 atoms): 3,518 to 6,356 s each on 4 vCPUs (AMD EPYC).", "r²SCAN relaxation of the glass in the DFT code, 6 runs (134 atoms): 129 to 418 s each on 16 vCPUs (AMD EPYC, Intel Xeon).", "levels of the glass in the DFT code, once with HSE06 and twice with dielectric-dependent PBE0, 6 runs (134 atoms): 173 to 423 s each on 16 vCPUs (AMD EPYC, Intel Xeon).", "melt and quench of the insulator on the channel with PET-MAD, 10 runs (303 atoms): 1,075 to 1,946 s each on 16 vCPUs (AMD EPYC, Intel Xeon).", "r²SCAN relaxation of the stack in the DFT code, 10 runs (399 atoms): 224 to 490 s each on 16 vCPUs (Intel Xeon)."]}